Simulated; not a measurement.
{"formula": "EuTe", "space_group": "Fm-3m", "property": "shifts of the vibrations at Γ with pressure", "method": {"name": "harmonic modes at Γ, from force constants by displacements in r²SCAN+rVV10, in cells with 2% less and more volume, with the shape and atoms relaxed, in the same magnetic order", "program": "The DFT code, with our own scripts for the modes and their slopes", "known_error": "In our only test on a metal, Sb, the slope was nearly twice the measured one, while in 14 insulators without moments, half of 62 measured slopes, all under 10 cm⁻¹ per GPa, were met within 0.4."}, "notes": ["A Grüneisen parameter is −d ln ν/d ln V, and a slope is that times the frequency over the bulk modulus, both at zero pressure and 0 K.", "In our tests, two codes' Grüneisen parameters differed by up to 0.15 for lines above 170 cm⁻¹, and mostly by up to 0.4 for those from 90 to 150, and none under 90 was compared. For a line near 90 cm⁻¹ that pressure softens fast, they were −5.9 and −4.4.", "In our tests on 20 non-magnetic metals in r²SCAN, 1.5 times the k-points along each axis changed the highest line's Grüneisen parameter by 3% or less in 18, and by 10 and 14% in the other two.", "The k-points can move a metal's low modes far: in our tests a denser mesh raised one by half in one metal, and made a large imaginary one real in another.", "The values leave out spin–orbit coupling.", "The remaining notes are on the crystal's structure and ground state.", "r²SCAN can make the volume of a compound of divalent Eu 5% too small."], "caution": "Some of these results are doubtful; see the notes after them.", "structure": {"cell": {"a": 6.507}, "sites": [["Eu", "4a", 0, 0, 0], ["Te", "4b", 0.5, 0.5, 0.5]], "relaxed_in": "r²SCAN+rVV10", "starting_structure": "a measured one from the Crystallography Open Database"}, "values": {"highest_mode_slope_cm-1_per_GPa": 6.4, "highest_mode_gruneisen_parameter": 2.1, "least_gruneisen_parameter_of_modes_from_50_cm-1": 2.1, "modes": [{"frequency_cm-1": 116, "symmetry": "T1u", "allowed_in": "infrared", "gruneisen_parameter": 2.1, "slope_cm-1_per_GPa": 6.4, "kinetic_energy_and_motion": "Te 54%, Eu 46%"}], "bulk_modulus_GPa": 37}, "measured": ["The measured highest infrared-active phonon that isn't an LO mode is 110 cm⁻¹, at 5 K, by far-infrared transmission, on a film (Aigle et al., Physical Review B, 2001).", "A measured frequency includes anharmonicity, which a harmonic one leaves out, and a mode that the measurement doesn't see can lie higher.", "Measured: bulk modulus 40 GPa (298 K).", "Measured: bulk modulus 40 GPa (high-pressure compression)."], "ground_state": {"method": "r²SCAN+rVV10", "program": "dft", "energy_above_hull_meV_per_atom": 0, "magnetic_order": "ferromagnetic"}, "notes_on_the_results": {"notes": ["If it's really a metal, free electrons largely hide the infrared lines.", "A separate calculation of its harmonic spectrum, by frozen waves, found no imaginary mode at its own wavevectors.", "The remaining notes are on the crystal's structure and ground state.", "r²SCAN puts europium's filled 4f states too high, which often closes a gap, and then makes its magnetic order unreliable. In that functional the crystal's electrons nearly fill whole bands, so the real one may well be a semiconductor.", "Spin–orbit coupling takes the ground state's density of states at the Fermi level from 0.20 to 0.45 per eV per atom.", "r²SCAN+rVV10 can choose the wrong magnetic order in a metal."]}, "run_times": {"this_property": ["r²SCAN+rVV10 relaxation in a fixed cell, 3 runs (2 atoms, 15×15×15 k-mesh, spin-polarised, 1 step): 6 to 7 s each on 16 vCPUs (AMD EPYC), summing to 19 s.", "r²SCAN+rVV10 finite-difference Γ-point phonons with their ground state, 3 runs (2 atoms, 14×14×14 k-mesh, spin-polarised): 51 to 80 s each on 16 vCPUs (Intel Xeon), summing to 3.0 min.", "Together these used 54 vCPU-minutes."]}}